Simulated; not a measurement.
{"formula": "YbAuSb", "space_group": "P6_3mc", "property": "Mössbauer parameters", "of": {"nucleus": "121Sb"}, "method": {"name": "r²SCAN", "program": "dft", "known_error": "In our tests its isomer shifts missed 16 measured ones by 0.5 mm/s on average, and its quadrupole couplings missed 83 measured ones of various elements, three of them Sb's, by 10% in the median."}, "notes": ["The parameters are for atoms at rest. Velocities are for the γ ray of 37.13 keV. The coupling is eQVzz, for the ground level's tabulated quadrupole moment Q of −543 mb (Stone, IAEA, INDC(NDS)-0833, 2021).", "The isomer shift is against InSb, from the density at the nucleus by a straight line that is fitted to the measured shifts of 16 sites. In our tests that line put InSb itself at +0.47 mm/s, and not at zero. How well it ranks similar crystals hasn't been tested.", "Spin–orbit coupling is left out, which can move the gradients at and beside Yb, Au and Sb. In our tests it moved some heavy elements' by next to nothing, and Bi's in Bi₂Se₃ by over half.", "The remaining notes are on the crystal's structure and ground state.", "A real form can lie above another if it is made at high pressure or temperature. DFT can also misrank two forms, as r²SCAN puts rutile above anatase, and hcp Co above bcc.", "r²SCAN binds trivalent Yb too weakly, by about 0.6 eV for each Yb atom beyond its usual error, and divalent YbCl₂ by 0.4, in our tests against measurement."], "caution": "The crystal's structure or ground state is in some doubt; see the notes after the results.", "values": {"sites": {"Sb": {"isomer_shift_mm_per_s": 1.09, "quadrupole_coupling_mm_per_s": 0.72, "Vzz_1e21_V_per_m2": -1.65, "asymmetry": 0, "Vzz_axis": "along c"}}}, "structure": {"cell": {"a": 4.67, "c": 7.652}, "sites": [["Yb", "2a", 0, 0, 0], ["Au", "2b", "1/3", "2/3", 0.1857], ["Sb", "2b", "1/3", "2/3", 0.7774]], "relaxed_in": "r²SCAN", "starting_structure": "a measured one from the Crystallography Open Database"}, "ground_state": {"method": "r²SCAN", "program": "dft", "energy_above_hull_meV_per_atom": 21, "magnetic_order": "none"}, "notes_on_the_results": {"notes": ["By Löwdin's projections, Sb's valence shell holds 1.45 s and 3.73 p electrons, of which the p orbital along the axis of Vzz holds 1.25 electrons, and the two across it 1.24 each on average. These counts move charge from anions to cations, so they compare only between sites with like neighbours, and to about 0.03 electron. In our tests an imbalance of under 0.2 electron followed the gradient poorly. In a few test crystals an s electron was worth about −19 mm/s of shift, and a p electron +1.", "The remaining notes are on the crystal's structure and ground state.", "The crystal lies 21 meV per atom above another structure of this formula, one from OQMD in space group F-43m.", "r²SCAN puts ytterbium's filled 4f states too high, which often closes a gap. In that functional the crystal's electrons nearly fill whole bands, so the real one may well be a semiconductor.", "Spin–orbit coupling takes the ground state's density of states at the Fermi level from 0.15 to 0.25 per eV per atom."]}, "run_times": {"this_property": ["r²SCAN single point with electric field gradients (6 atoms, 3,300 k-points): 26 s on 16 vCPUs (AMD EPYC).", "r²SCAN single point with electric field gradients (6 atoms, 1,764 k-points): 51 s on 4 vCPUs (AMD EPYC).", "r²SCAN single point (6 atoms, 847 k-points): 36 s on 4 vCPUs (AMD EPYC).", "Together these used 13 vCPU-minutes."]}}